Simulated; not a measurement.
{"formula": "GdCuOSe", "space_group": "P4/nmm", "property": "infrared spectrum", "method": {"name": "r²SCAN, from the harmonic vibrations at Γ and the Born charges, with those charges from Berry phases, and with the electronic permittivity in HSE06", "program": "dft", "known_error": "In our tests of r²SCAN on 200 measured infrared and Raman lines of 41 crystals, half of the frequencies were within 1.6% and nine in ten within 7%, soft ones worst, but no intensity was compared with a measurement; none of those tests was on a magnet."}, "notes": ["In our tests HSE06's electronic permittivity was 5% below the measured one in MnO, and 7 to 25% below PBEsol+U's in four oxides.", "By symmetry, the optical modes are 2A1g + 2B1g + 4Eg, seen in Raman spectra alone; and 3A2u + 3Eu, seen in infrared spectra alone.", "Only a few kinds of bond are examined in naming a mode's motion, so it may also stretch others.", "The lines are at their harmonic, transverse frequencies. Stability away from Γ wasn't calculated. Intensities are areas, averaged over directions and for a mole of the formula as it's written. A relative one has the largest as 100, and is null where symmetry forbids the line. Brackets give the direction of the field that is absorbed. Only the main shares of the kinetic energy are given.", "The remaining notes are on the crystal's structure and ground state.", "The gap in r²SCAN is typically 20 to 30% too narrow, by our tests.", "r²SCAN can choose the wrong magnetic order, or give one to a crystal that really has none."], "values": {"infrared_active_lines": 6, "strongest_line_cm-1": 345, "its_intensity_km_per_mol": 1326, "total_intensity_km_per_mol": 2489, "highest_polar_longitudinal_frequency_cm-1": 567, "lines": [{"frequency_cm-1": 55, "symmetry": "Eu (⊥ c)", "relative_intensity": 1, "raman_active": false, "kinetic_energy": "Cu 51%, Gd 38%"}, {"frequency_cm-1": 66, "symmetry": "Eg", "relative_intensity": null, "raman_active": true, "kinetic_energy": "Cu 62%, Se 35%"}, {"frequency_cm-1": 89, "symmetry": "A2u (∥ c)", "relative_intensity": 2, "raman_active": false, "kinetic_energy": "Gd 42%, Cu 39%, Se 17%"}, {"frequency_cm-1": 95, "symmetry": "B1g", "relative_intensity": null, "raman_active": true, "kinetic_energy": "Cu 100%"}, {"frequency_cm-1": 111, "symmetry": "Eu (⊥ c)", "relative_intensity": 19, "raman_active": false, "kinetic_energy": "Se 66%, Cu 29%"}, {"frequency_cm-1": 117, "symmetry": "Eg", "relative_intensity": null, "raman_active": true, "kinetic_energy": "Gd 96%"}, {"frequency_cm-1": 154, "symmetry": "A2u (∥ c)", "relative_intensity": 8, "raman_active": false, "kinetic_energy": "Se 56%, Cu 41%"}, {"frequency_cm-1": 156, "symmetry": "Eg", "relative_intensity": null, "raman_active": true, "kinetic_energy": "Se 65%, Cu 34%"}, {"frequency_cm-1": 171, "symmetry": "A1g", "relative_intensity": null, "raman_active": true, "kinetic_energy": "Se 51%, Gd 49%"}, {"frequency_cm-1": 194, "symmetry": "A1g", "relative_intensity": null, "raman_active": true, "kinetic_energy": "Gd 51%, Se 49%"}, {"frequency_cm-1": 345, "symmetry": "Eu (⊥ c)", "relative_intensity": 100, "raman_active": false, "kinetic_energy": "O 92%", "motion": "stretches Gd–O"}, {"frequency_cm-1": 351, "symmetry": "B1g", "relative_intensity": null, "raman_active": true, "kinetic_energy": "O 100%", "motion": "stretches Gd–O"}, {"frequency_cm-1": 469, "symmetry": "A2u (∥ c)", "relative_intensity": 58, "raman_active": false, "kinetic_energy": "O 92%", "motion": "stretches Gd–O"}, {"frequency_cm-1": 504, "symmetry": "Eg", "relative_intensity": null, "raman_active": true, "kinetic_energy": "O 100%", "motion": "stretches Gd–O"}]}, "structure": {"origin_choice": 2, "cell": {"a": 3.909, "c": 8.742}, "sites": [["Gd", "2c", 0.25, 0.25, 0.3677], ["Cu", "2a", 0.75, 0.25, 0], ["O", "2b", 0.75, 0.25, 0.5], ["Se", "2c", 0.25, 0.25, 0.8215]], "relaxed_in": "r²SCAN", "starting_structure": "a calculated one from the Materials Project"}, "ground_state": {"method": "r²SCAN", "program": "dft", "energy_above_hull_meV_per_atom": 0, "magnetic_order": "antiferromagnetic"}, "notes_on_the_results": {"notes": ["The Born charges, as means over directions and each element's atoms, are 4.58 for Gd, 0.84 for Cu, −3.20 for O and −2.22 for Se."]}, "run_times": {"this_property": ["r²SCAN finite-difference Γ-point phonons with their ground state (8 atoms, 100 k-points, spin-polarised): 81 s on 16 vCPUs (AMD EPYC).", "r²SCAN single point with Berry-phase polarisation, 9 runs (8 atoms, 256 k-points, spin-polarised): 27 to 47 s each on 4 vCPUs (AMD EPYC), summing to 5.3 min.", "r²SCAN single point with Berry-phase polarisation, 2 runs (8 atoms, 256 k-points, spin-polarised): 28 to 31 s each on 16 vCPUs (AMD EPYC).", "HSE06 single point (8 atoms, 32 k-points, spin-polarised): 19 s on 16 vCPUs (AMD EPYC).", "HSE06 DFPT permittivity and Born charges with their ground state (8 atoms, 32 k-points, 400-point k-mesh for the field's response in a reduced basis, 864-point k-mesh for the sum of the electric susceptibility, 18-point k-mesh for the exact exchange in that response, spin-polarised): 15 min on 32 vCPUs (AMD EPYC).", "Together these used 9.0 vCPU-hours."]}}